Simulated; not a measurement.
{"series": "Adatoms on one layer of pseudomorphic Pt on Ru(0001)", "what_changes": "the adatom", "about": "These values are gathered from the members' own records, and the series may have further members that aren't given here. A pair of members is compared in the methods that have both. The methods disagree on it if two put it in opposite orders, each by more than any stated margin, and it's otherwise too close to tell if one is within that margin. Signs are counted likewise. A percentage is null where the mean size is within the margin. Agreement between methods doesn't show that they're right.", "quantities": [{"quantity": "barrier for hopping, in the easiest direction, in eV", "methods_and_checks": ["Plane-wave PAW in the DFT code. Sites and paths were searched on a learned potential that was corrected to each member's first method, and were converged in every semilocal one, while any hybrid's values are single points. A barrier for hopping is the highest saddle on the lowest route that was found from the adatom's lowest site to a copy of it, less that site's energy. On flat faces, mostly of metals, r²SCAN+rVV10's barriers have a median error of 26% against 87 measurements, which misses our mark of 20%. No strained, capped, alloyed or partly covered metal was among them."], "members": [{"member": "Co", "r²SCAN+rVV10": 0.089, "PBEsol": 0.106, "RPBE": 0.09}, {"member": "Cu", "r²SCAN+rVV10": 0.141, "PBEsol": 0.14, "RPBE": 0.115}, {"member": "Mo", "r²SCAN+rVV10": 0.125, "PBEsol": 0.18, "RPBE": 0.14}, {"member": "Ru", "r²SCAN+rVV10": 0.121, "PBEsol": 0.154, "RPBE": 0.134}, {"member": "W", "r²SCAN+rVV10": 0.29, "PBEsol": 0.401, "RPBE": 0.351}, {"member": "Pt", "r²SCAN+rVV10": 0.187, "PBEsol": 0.182, "RPBE": 0.164}], "agreement": {"margin": 0.02, "all methods": {"on_each_member's_sign": {"agree": 6, "disagree": 0}, "on_each_pair's_order": {"agree": 11, "disagree": 0, "too_close_to_tell": 4}}, "PBEsol against r²SCAN+rVV10": {"on_each_member's_sign": {"agree": 6, "disagree": 0}, "on_each_pair's_order": {"agree": 11, "disagree": 0, "too_close_to_tell": 4}, "mean_difference": 0.035, "mean_absolute_difference_as_percent_of_the_mean_size": 23.3, "mean_absolute_difference_in_changes_between_members_as_percent_of_their_mean_size": 62.7}, "RPBE against r²SCAN+rVV10": {"on_each_member's_sign": {"agree": 6, "disagree": 0}, "on_each_pair's_order": {"agree": 12, "disagree": 0, "too_close_to_tell": 3}, "mean_difference": 0.00683, "mean_absolute_difference_as_percent_of_the_mean_size": 14.6, "mean_absolute_difference_in_changes_between_members_as_percent_of_their_mean_size": 46.0}}}, {"quantity": "adsorption energy, in eV", "methods_and_checks": ["Plane-wave PAW in the DFT code. Sites and paths were searched on a learned potential that was corrected to each member's first method, and were converged in every semilocal one, while any hybrid's values are single points. An adsorption energy is from the clean slab and the free atom, and is negative where the atom binds. Against 26 measured adsorption energies of metal atoms, nearly all on metals, r²SCAN+rVV10's median error is 26% (0.53 eV; always guessing the measured median gives 15%), and it binds too strongly in 21. That misses our mark of 10%."], "members": [{"member": "Co", "r²SCAN+rVV10": -3.59, "PBEsol": -3.806, "RPBE": -2.806}, {"member": "Cu", "r²SCAN+rVV10": -3.377, "PBEsol": -3.276, "RPBE": -2.457}, {"member": "Mo", "r²SCAN+rVV10": -3.357, "PBEsol": -3.835, "RPBE": -2.826}, {"member": "Ru", "r²SCAN+rVV10": -3.877, "PBEsol": -4.327, "RPBE": -3.127}, {"member": "W", "r²SCAN+rVV10": -4.39, "PBEsol": -5.258, "RPBE": -4.013}, {"member": "Pt", "r²SCAN+rVV10": -4.214, "PBEsol": -4.435, "RPBE": -3.303}], "agreement": {"margin": 0.02, "all methods": {"on_each_member's_sign": {"agree": 6, "disagree": 0}, "on_each_pair's_order": {"agree": 13, "disagree": 1, "too_close_to_tell": 1}}, "PBEsol against r²SCAN+rVV10": {"on_each_member's_sign": {"agree": 6, "disagree": 0}, "on_each_pair's_order": {"agree": 13, "disagree": 1, "too_close_to_tell": 1}, "mean_difference": -0.355, "mean_absolute_difference_as_percent_of_the_mean_size": 10.2, "mean_absolute_difference_in_changes_between_members_as_percent_of_their_mean_size": 73.6}, "RPBE against r²SCAN+rVV10": {"on_each_member's_sign": {"agree": 6, "disagree": 0}, "on_each_pair's_order": {"agree": 13, "disagree": 0, "too_close_to_tell": 2}, "mean_difference": 0.712, "mean_absolute_difference_as_percent_of_the_mean_size": 18.7, "mean_absolute_difference_in_changes_between_members_as_percent_of_their_mean_size": 48.8}}}]}